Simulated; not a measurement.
{"formula": "C6H4CuN5", "space_group": "P-1", "property": "spin–orbit splittings at the band edges", "method": {"name": "r²SCAN with spin–orbit coupling", "program": "dft", "known_error": "In our tests on 11 semiconductors with no atom heavier than tellurium, r²SCAN's split-off energies were typically 5% under the measured ones (in Carrier and Wei, arXiv:cond-mat/0403409), while its gaps are usually too narrow, and its spin splittings have had only one test against measurement (Sakano et al., arXiv:1205.3005)."}, "notes": ["The bands, and so the gap, were made self-consistent with spin–orbit coupling, with no atom moved.", "The crystal has an inversion, which with time reversal keeps every level twofold, so no band's spins are split.", "Coordinates of k are in the reciprocal axes of the conventional cell.", "The remaining notes are on the crystal's structure and ground state.", "The gap in r²SCAN+rVV10 is typically 20 to 30% too narrow, by our tests."], "values": {"r²SCAN_gap_without_the_coupling_eV": 1.9, "r²SCAN_gap_with_the_coupling_eV": 1.89, "valence_top_at": "near k = (−0.46, 0.04, 0.13)", "conduction_bottom_at": "near k = (−0.42, 0.5, 0.25)", "valence_spin_splitting_meV": 0, "valence_spin_splitting_coefficient_α_eV_Å": 0, "conduction_spin_splitting_meV": 0, "conduction_spin_splitting_coefficient_α_eV_Å": 0}, "structure": {"cell": {"a": 5.751, "b": 7.613, "c": 7.973, "alpha": 69.9, "beta": 76.37, "gamma": 84.86}, "sites": [["Cu", "2i", 0.2261, 0.3663, 0.1181], ["C", "2i", 0.0476, 0.0711, 0.6925], ["C", "2i", 0.1393, 0.6389, 0.5525], ["C", "2i", 0.1613, 0.9103, 0.806], ["C", "2i", 0.1756, 0.1623, 0.515], ["C", "2i", 0.1838, 0.8676, 0.2534], ["C", "2i", 0.2767, 0.7186, 0.3782], ["N", "2i", 0.0575, 0.7464, 0.9158], ["N", "2i", 0.0844, 0.302, 0.3933], ["N", "2i", 0.2382, 0.6358, 0.9742], ["N", "2i", 0.3962, 0.9031, 0.796], ["N", "2i", 0.4408, 0.7314, 0.9016], ["H", "2i", 0.2063, 0.5242, 0.6554], ["H", "2i", 0.2895, 0.9358, 0.1178], ["H", "2i", 0.3541, 0.1151, 0.4669], ["H", "2i", 0.4556, 0.6665, 0.3396]], "relaxed_in": "r²SCAN+rVV10", "starting_structure": "a measured one from the Crystallography Open Database"}, "ground_state": {"method": "r²SCAN+rVV10", "program": "dft", "energy_above_hull_meV_per_atom": 272, "magnetic_order": "none"}, "notes_on_the_results": {"notes": ["Without the coupling, neither edge is a threefold level that lies clear of the other bands, so no split-off energy is given.", "The remaining notes are on the crystal's structure and ground state.", "Its volume ends 6% smaller than in the measured structure from which it began. The calculation leaves out thermal and zero-point expansion."]}, "run_times": {"this_property": ["r²SCAN single point, 2 runs (32 atoms): 7 s (36 k-points) and 13 s (140 k-points) on 16 vCPUs (AMD EPYC).", "r²SCAN single point with band energies, 3 runs (32 atoms, 36 k-points): from 9 s (bands at 30 k-points) to 22 s (bands at 146 k-points) on 16 vCPUs (AMD EPYC), summing to 42 s.", "r²SCAN+SOC single point with band energies (32 atoms, 36 k-points, with a search for the band edges over many further k-points): 26 s on 16 vCPUs (AMD EPYC).", "Together these used 23 vCPU-minutes."]}}